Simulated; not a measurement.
{"property": "migration barrier, by several methods", "host": "Al2O3", "host_structure": "corundum", "defect": "interstitial Cu", "charge": 1, "unpaired_electrons": 0, "definition": "The highest point of the lowest path that was found on which the guest can travel without end in at least one direction, counted from the defect's lowest form (a form is a relaxed local minimum), at a fixed charge and spin. As for diffusion in equilibrium, the path needn't pass through that form, though a guest that starts there has to get out of it first. The guest may take a host atom's site while that atom stays beside it (within 3.3 Å for the lowest form, unless the path has a lower one, and about 4.7 Å on the way, or 0.3 Å more in the larger cell). It leaves out the energy to form the defect, and any trapping at others. That path is r²SCAN's, for travel within the (0 0 1) plane. A rough first look in r²SCAN tried the charges +2, +1 and 0. This one was taken as the lowest of those over part of the gap. It needn't be the stable one at a given Fermi level.", "in_every_method": "The structures are r²SCAN's, in fixed supercells on the host's r²SCAN lattice, and the other methods' values are at those. A method shares the doubts of those that it builds on. There is no zero-point, thermal or spin–orbit term, and the two functionals have no added dispersion term. The values are for supercells with no spin polarisation, and a state with opposite moments on two parts of the defect can be lower. A charged cell has a uniform background, and no correction, which would nearly cancel in a barrier.", "check_against_measurements": "The only measured barriers of interstitials in oxides were of H, Li and He in TiO₂, SnO₂ and In₂O₃. The methods agreed far better with each other than with those. The search can miss a lower form or path, which no later method would mend, and a measured barrier can include trapping or be along a harder direction.", "methods": [{"method": "r²SCAN", "program": "dft", "how": "Plane-wave PAW DFT, on the host's r²SCAN lattice, with the supercell fixed and all atoms free. Forms were relaxed from many starts and joined by climbing-image elastic bands, in r²SCAN at 420 eV, in 80 sites with one mean-value k-point. The search then went on from its low forms and hops in 270 sites with the Γ point. In all it took 69 relaxations and 38 bands in r²SCAN. r²SCAN's barrier is from single points on the deciding structures, at 520 eV with one mean-value k-point. Those runs were made earlier, and aren't among the times below.", "known_error": "It missed 5 measured barriers in oxides by 0.42 eV on average (at worst 1.16 too low).", "barrier_eV": 1.88}, {"method": "HSE06", "program": "dft", "how": "r²SCAN's value, plus the change from r²SCAN to HSE06 in self-consistent single points, in 80 sites at 520 eV with one mean-value k-point.", "known_error": "It missed 5 measured barriers in oxides by 0.44 eV on average (at worst 1.17 too low).", "barrier_eV": 1.87}, {"method": "RPA+ on r²SCAN's orbitals", "program": "dft", "how": "r²SCAN's value, plus the change from r²SCAN to exact exchange with random-phase correlation and a local short-range correction, evaluated once on r²SCAN's orbitals. That is for the whole cell of 80 sites at 500 eV, without the cores' correlation, at the one k-point (½, ½, 0).", "known_error": "It missed 5 measured barriers in oxides by 0.47 eV on average (at worst 1.16 too low). Another k-point moved its change by up to 0.24 eV in a test with a small gap, and by 0.03 or less in four others.", "barrier_eV": 1.99, "each_run_with_its_scf": ["6.1 minutes on 32 vCPUs, with 14 GiB", "5.3 minutes on 32 vCPUs, with 14 GiB"]}, {"method": "RPA+ on HSE06's orbitals", "program": "dft", "how": "HSE06's value, plus the change from HSE06 to exact exchange with random-phase correlation and a local short-range correction, evaluated once on HSE06's orbitals. That is for the whole cell of 80 sites at 500 eV, without the cores' correlation, at the one k-point (½, ½, 0).", "known_error": "It missed 5 measured barriers in oxides by 0.47 eV on average (at worst 1.16 too low). Other k-points moved its change by up to 0.05 eV in five hops in Si and Ge.", "barrier_eV": 1.99, "each_run_with_its_scf": ["7.2 minutes on 32 vCPUs, with 20 GiB", "7.3 minutes on 32 vCPUs, with 20 GiB"]}, {"method": "CCSD(T) embedded in RPA+", "program": "dft", "how": "The value in RPA+ on HSE06's orbitals, plus the change when coupled cluster with singles, doubles and perturbative triples replaces it for a region around the defect, in the same cell and at the same k-point. It keeps about 8 to 11 virtual natural orbitals for each occupied one, with an MP2 correction for more. The rest of the crystal stays in RPA+.", "known_error": "It missed 5 measured barriers in oxides by 0.46 eV on average (at worst 1.13 too low). A larger region or more virtual orbitals moved it by up to 0.03 eV in five simple closed-shell hops.", "why_null": "It wasn't run, since a region of whole shells, with all the nearest neighbours of the atoms that change, would have over about 48 occupied orbitals, the limit that was set for these machines' memory.", "barrier_eV": null}], "structures": {"about": "r²SCAN's places in the smaller cell, in Å, of the atoms near the change, at the minimum and then at the saddle, where like atoms are paired by nearness. The saddle needn't lie beside the minimum, so the arrows needn't show a single hop, and an atom's periodic image may be nearer to the guest than the place that is shown.", "unit_cell_ang": [[4.759, 0.0, 0.0], [-2.379, 4.121, 0.0], [0.0, 0.0, 12.995]], "supercell_ang": [[4.759, 8.242, 0.0], [-4.759, 8.242, 0.0], [0.0, -5.495, 8.663]], "atoms": ["Cu 0.00 0.00 0.00 → 0.34 0.21 0.01", "Al 2.42 1.40 -0.25 → 2.49 1.41 -1.25", "O 3.31 2.77 -1.08 → 3.34 2.89 -1.09", "O 3.09 -0.12 -1.07 → 3.13 -0.19 -1.08", "O 0.78 1.51 -1.15 → 0.76 1.55 -1.28", "O 1.70 0.08 1.16 → 1.69 -0.09 1.33", "O 3.84 1.37 1.08 → 3.89 1.36 1.12", "O 1.64 2.62 1.07 → 1.59 2.65 1.13", "O -0.92 1.43 1.15 → -0.93 1.41 1.11", "O 0.92 -1.44 -1.15 → 0.90 -1.42 -1.15", "O -0.78 -1.51 1.15 → -0.75 -1.50 1.13", "O -1.70 -0.08 -1.16 → -1.66 -0.08 -1.14", "Al 0.00 0.00 2.18 → 0.00 -0.07 2.17", "Al 0.00 0.00 -2.18 → -0.07 -0.04 -2.17", "O 4.02 1.26 -3.24 → 3.88 1.30 -3.08", "O 1.66 2.86 -3.25 → 1.67 2.84 -3.22", "Al 0.00 2.80 0.25 → 0.03 2.82 0.28", "O 1.46 -0.02 -3.31 → 1.48 0.00 -3.25", "Al 2.42 -1.40 0.25 → 2.43 -1.39 0.30", "Al 2.39 1.37 2.41 → 2.39 1.36 2.24", "Al 4.76 2.75 0.24 → 4.72 2.71 0.29", "Al 4.75 0.00 -1.92 → 4.81 -0.02 -1.93", "Al -2.42 1.40 -0.25 → -2.40 1.40 -0.24", "Al 0.00 -2.80 -0.25 → 0.01 -2.78 -0.24", "Al -2.42 -1.40 0.25 → -2.38 -1.38 0.26", "Al 2.39 4.13 -1.92 → 2.37 4.21 -1.94", "Al 2.39 1.38 -4.10 → 2.36 1.38 -4.17", "Al 4.76 2.75 -2.41 → 4.79 2.81 -2.40", "O 5.47 1.48 -1.08 → 5.47 1.49 -1.08", "Al 2.38 -1.39 -2.41 → 2.38 -1.43 -2.42", "Al 0.01 2.76 -2.41 → -0.04 2.78 -2.45", "O 0.73 4.02 -1.08 → 0.73 4.03 -1.09", "O 1.44 -2.73 1.07 → 1.45 -2.76 1.07", "O -1.65 -2.62 -1.07 → -1.64 -2.60 -1.08", "O -1.44 2.73 -1.07 → -1.43 2.74 -1.08", "O -3.09 0.11 1.07 → -3.08 0.11 1.08"]}, "run_times": ["r²SCAN single point, in the DFT code, 2 runs (81 atoms): 9 to 10 s each on 16 vCPUs (AMD EPYC).", "HSE06 single point, in the DFT code, 2 runs (81 atoms): 22 to 23 s each on 16 vCPUs (AMD EPYC).", "RPA+ single point on r²SCAN's orbitals, in the DFT code, 2 runs (81 atoms): 319 to 366 s each on 32 vCPUs (AMD EPYC).", "RPA+ single point on HSE06's orbitals, in the DFT code, 2 runs (81 atoms): 434 to 438 s each on 32 vCPUs (AMD EPYC)."]}